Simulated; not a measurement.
{"formula": "PdPtCuAu", "space_group": "P4mm", "property": "band gap", "method": {"name": "HSE06, without phonons or spin–orbit coupling", "program": "dft", "known_error": "In our tests HSE06 closed several narrow gaps, of up to 0.3 eV, and an optical one of 0.75 eV. A zero can also be false where the real crystal has a lower symmetry."}, "structure": {"cell": {"a": 2.789, "c": 7.603}, "sites": [["Pd", "1a", 0, 0, 0], ["Pt", "1b", 0.5, 0.5, 0.2604], ["Cu", "1a", 0, 0, 0.4871], ["Au", "1b", 0.5, 0.5, 0.7284]], "relaxed_in": "r²SCAN", "starting_structure": "a calculated one from the Alexandria database"}, "values": {"band_gap_eV": 0.0, "band_gap_with_spin_orbit_eV": null}, "ground_state": {"method": "r²SCAN", "program": "dft", "energy_above_hull_meV_per_atom": 43, "band_gap_eV": 0.0, "band_gap_with_spin_orbit_eV": 0.0, "magnetic_order": "none"}, "notes_on_the_results": {"notes": ["HSE06 with spin–orbit coupling wasn't run, since so plain a metal would have no gap with it either."]}, "run_times": {"this_property": ["HSE06 single point with band energies (4 atoms, 288 k-points, bands at 6 k-points): 15 s on 16 vCPUs (AMD EPYC)."]}}